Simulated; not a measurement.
{"formula": "Ca2MgMnSe4", "space_group": "P2/m", "property": "magnetic ordering temperature, exchange couplings and magnons", "method": {"name": "r²SCAN fit to collinear orders' energies, with a classical Monte Carlo", "program": "The DFT code and UppASD 6.0.2", "known_error": "On insulators in our tests, it came within a quarter of the measured ordering temperature for 8 of 17, and was mostly too high."}, "notes": ["These values belong to the calculated collinear order, which may well not be the real one, and another order would have others.", "The couplings are from the energies of collinear orders, with the relaxed crystal held. 20 runs were made, in cells of up to 32 atoms. The k-meshes have 18 to 36 points.", "The Curie–Weiss temperature is much rougher than an ordering temperature, and can have the wrong sign where couplings compete.", "With the same couplings, quantum spins S would have mean-field and Curie–Weiss temperatures (S + 1)/S times as large as these classical ones.", "For Cr, Mn, Fe and Ni, r²SCAN's couplings are about 1.2 to 2.2 times too strong (judging by Alaei et al., arXiv:2504.15764). Classical spins order too low, which partly hides that in the temperature.", "The remaining notes are on the crystal's structure and ground state.", "r²SCAN can choose the wrong magnetic order, or give one to a crystal that really has none."], "caution": "Some of these results are doubtful; see the notes after them.", "values": {"neel_temperature_K": null}, "structure": {"cell": {"a": 6.968, "b": 4.032, "c": 6.986, "beta": 109.55}, "sites": [["Ca", "1a", 0, 0, 0], ["Ca", "1f", 0, 0.5, 0.5], ["Mg", "1e", 0.5, 0.5, 0], ["Mn", "1g", 0.5, 0, 0.5], ["Se", "2m", 0.2706, 0, 0.7565], ["Se", "2n", 0.2716, 0.5, 0.2579]], "relaxed_in": "r²SCAN", "starting_structure": "a calculated one from the Alexandria database"}, "ground_state": {"method": "r²SCAN", "program": "dft", "energy_above_hull_meV_per_atom": 43, "magnetic_order": "antiferromagnetic"}, "notes_on_the_results": {"notes": ["The fit is too poor for any of the figures below to be given as a value. Such a misfit comes from couplings of more than two spins, from orbitals that are filled differently in different orders, or from longer couplings than could be fitted.", "They are fitted to E = −Σ J e·e over pairs of unit vectors, so a positive J favours parallel spins. There are 7 couplings, out to 8.1 Å, which take in those of longer bonds. Of the couplings, 4 are too small to tell from none, and taken as none. The fit misses the energies by 0.65 meV per spin, where those energies span 4.4 meV per spin. The spins are Mn 5.0 μB, by the orders' net moments.", "The chief couplings in meV, each with the first atom's number of such neighbours and how their spins lie: Mn–Mn −0.86 (2 at 8.05 Å, opposed), −0.31 (4 at 8.05 Å, parallel), −0.44 (4 at 8.07 Å, opposed).", "All of one atom's couplings add up to: Mn +2.23 meV. In such a sum each counts as positive where it favours this order. In the model, parallel spins lie 3.5 meV per spin above this order, with the structure held.", "Cooled in UppASD, the model ends in a spiral or canted state, 0.11 meV per spin below this order. That gain is 9.3% of the cooled state's energy. In that state the Mn–Mn pairs at 8.05 Å that are parallel in this order have a mean cosine of 0.00, and the Mn–Mn pairs at 8.07 Å that are opposed in this order have a mean cosine of −0.71. The gain is under twice what the fit misses its own energies by, so it doesn't show which state is really lower.", "In a classical Monte Carlo (UppASD) the cooled state orders at 4.8 K, against 9.5 K in mean field. That state isn't the collinear order that was calculated. The Curie–Weiss temperature is −18 K for these classical spins.", "The remaining notes are on the crystal's structure and ground state.", "Without a U, the gap in r²SCAN of a compound with moments on an open d shell can be several times too narrow."]}, "run_times": {"this_property": ["r²SCAN single point, 14 runs (16 atoms, spin-polarised): from 19 s (24 k-points) to 30 s (36 k-points) on 4 vCPUs (AMD EPYC), summing to 5.3 min.", "r²SCAN single point, 6 runs (32 atoms, 18 k-points, spin-polarised): 11 to 23 s each on 16 vCPUs (AMD EPYC), summing to 98 s.", "UppASD, classical Heisenberg Monte Carlo temperature scan with the model's ground state (2 spins and 10 couplings per cell, supercells of some thousands of spins): 29 s on 16 vCPUs (AMD EPYC).", "Together these used 55 vCPU-minutes."]}}